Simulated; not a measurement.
{"formula": "Hf5TaFe6", "space_group": "Cmmm", "property": "magnetocrystalline anisotropy and orbital moments", "method": {"name": "r²SCAN with spin–orbit coupling, in the projected form, by second variation, summed by tetrahedra, without the spins' canting", "program": "dft", "known_error": "On 20 ferromagnetic metals in our tests, given their measured structures and orders, it had the measured easy direction for 16 and the anisotropy constant within a factor of two for 10, but another order can reverse its sign. r²SCAN has no unique form for spins that can tilt. On 60 random magnets with small cells, in the DFT code but with smearing, older PAW data and coarser k-meshes, the spin–orbit part in its multicollinear form, which we trust less, differed from the projected form's by a median of 21%, and had the other sign for 6."}, "notes": ["With so heavy an element, second variation can be a third off a self-consistent result.", "The anisotropy is for 0 K, and includes the dipolar energy. We haven't tested the orbital moments against measurements.", "The remaining notes are on the crystal's structure and ground state.", "r²SCAN puts the magnetic metals Cr, Fe and Co too low in energy beside many of their compounds, so one that has been made can seem unstable, most of all where that element is among its competing phases.", "r²SCAN can give a metal moments that are too large, or that the real one lacks, and can choose the wrong order."], "values": {"anisotropy_constant_MJ_per_m3": 2.23, "anisotropy_energy_meV_per_magnetic_atom": 0.42, "easy_axis": "c", "hard_axis": "a", "direction_is_clear_of_the_k_point_error": true, "orbital_moments_μB": {"spins along c": {"Fe1": 0.019, "Fe2": 0.014}, "spins along b": {"Fe1": 0.014, "Fe2": 0.008}}}, "structure": {"cell": {"a": 4.439, "b": 13.315, "c": 6.185}, "sites": [["Hf", "2a", 0, 0, 0], ["Hf", "4i", 0, 0.3331, 0], ["Hf", "4j", 0, 0.3338, 0.5], ["Ta", "2d", 0, 0, 0.5], ["Fe", "4l", 0, 0.5, 0.2575], ["Fe", "8n", 0, 0.1631, 0.2537]], "relaxed_in": "r²SCAN", "starting_structure": "a calculated one from the Alexandria database"}, "ground_state": {"method": "r²SCAN", "program": "dft", "energy_above_hull_meV_per_atom": 73, "magnetic_order": "antiferromagnetic"}, "notes_on_the_results": {"notes": ["In the calculated order, spins are opposed in all of the Fe1–Fe1 pairs at 3.00 Å and in all of the Fe2–Fe2 pairs at 3.05 Å. An element's sites are numbered as they come in the structure. The real crystal's pattern can be another.", "Spin–orbit coupling is added to the collinear state by second variation. In r²SCAN the spin moments within atomic spheres are Fe1 ±1.23, Fe2 ±1.18 μB.", "The easiest direction is c. Spins along b cost 0.42 meV per magnetic atom more, and along a, the hardest, 0.44. The barrier between the first two is K = 2.23 MJ/m³, to within about 0.07 from the k-points and how they are summed.", "In meV per magnetic atom, the energy along b less that along c is made of +0.43 from spin–orbit coupling in second variation with smearing, +0.01 from removing the smearing and −0.01 from the dipolar fields between the atoms (without a sample's shape). Half the change in each element's spin–orbit energy is Hf +0.29, Ta +0.09, Fe +0.05. That splits what two elements cause together equally between them, and would add up to the first part if second order were exact.", "Orbital moments are means over a site's atoms, projected on orthogonalised (Löwdin) atomic orbitals, in second variation, and positive where parallel to the atom's spin.", "The dipolar part is summed over the spin density of the run without spin–orbit coupling. It leaves out each atom's field on itself, taking an atom to be all the points that lie nearest to it.", "In its projected form, r²SCAN sees the spin density only along the direction that is being tested, so a tilt of the spins away from that direction has no exchange field. Symmetry lets the spins cant when they lie along some of these directions. The projected form leaves out the energy of that canting, which can exceed the whole anisotropy, and reverse its sign.", "The finest k-mesh has 2,400 points. The directions' energies are summed on it by tetrahedra, which have no smearing but converge more slowly with the k-mesh. The density, the spin and orbital moments and the elements' shares have a Gaussian smearing of 0.1 eV. The PAW data and the cutoff, of 561 eV, are the defaults of the DFT code."]}, "run_times": {"this_property": ["r²SCAN single point (12 atoms, 300 k-points, spin-polarised): 74 s on 8 vCPUs (Intel Xeon).", "NumPy and SciPy, dipolar sum over the spin density: 4 s on 8 vCPUs (Intel Xeon).", "r²SCAN single point with force-theorem magnetic anisotropy, continued from the converged state (12 atoms, 300 k-points, 2,400-point k-mesh for the non-self-consistent bands, spin-polarised): 12 min on 8 vCPUs (Intel Xeon).", "Together these used 1.8 vCPU-hours."]}}